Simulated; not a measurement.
{"formula": "C14H28CoN2O12", "space_group": "P-1", "property": "relaxed structure and formation energy", "method": {"name": "r²SCAN+U+rVV10 (U = 2.3 eV on Co)", "program": "dft", "known_error": "On molecular and organic crystals with hydrogen in our tests, none with a Hubbard U, it put 14 formation energies 0.1 eV per atom below their measured enthalpies, and made volumes 5% too small, on average. Its competing phases and elements may have used any of our builds. Put on one zero, their energies agreed within 0.13 meV per atom in nine of ten, but about one magnetic run in fifty ended in another state."}, "notes": ["The hull is built from a list of measured and predicted phases of these elements, in the same method. Most of those were relaxed by a learned potential and then loosely by DFT, which in a few left the potential's cell as it was.", "The energies of the metals with a U, and of O₂, F₂ and Cl₂, each have a shift that is fitted to measured formation enthalpies.", "The formation energy leaves out zero-point energy, which matters with so much hydrogen.", "An organic compound can lie far above the hull and still keep, since its bonds change only over high barriers.", "The groups are judged by their atoms' distances, and leave out bonds to metals.", "A label such as H1 counts that element's sites, in the structure's order.", "The formation energy is relative to N₂ molecules, H₂ molecules, Co's fitted energy, graphite and O₂'s fitted energy.", "Our list of phases has no other structure of this formula, so none was compared.", "In our tests on oxides, the gap in r²SCAN with a U missed measured ones by 0.5 eV on average, and was about as often too wide as too narrow.", "r²SCAN+U+rVV10 can choose the wrong magnetic order, or give one to a crystal that really has none."], "caution": "Some of these results are doubtful; see the notes after them.", "structure": {"cell": {"a": 6.895, "b": 7.242, "c": 11.444, "alpha": 82.96, "beta": 79.89, "gamma": 60.25}, "sites": [["N", "2i", 0.2194, 0.7259, 0.5656], ["H", "2i", 0.0232, 0.2743, 0.5167], ["H", "2i", 0.0577, 0.4643, 0.7467], ["H", "2i", 0.1011, 0.6546, 0.6915], ["H", "2i", 0.1414, 0.6513, 0.878], ["H", "2i", 0.2465, 0.5591, 0.9957], ["H", "2i", 0.2059, 0.133, 0.8475], ["H", "2i", 0.2139, 0.3059, 0.1354], ["H", "2i", 0.2776, 0.1591, 0.9697], ["H", "2i", 0.3216, 0.315, 0.3536], ["H", "2i", 0.4099, 0.877, 0.7103], ["H", "2i", 0.4499, 0.8736, 0.2583], ["H", "2i", 0.3584, 0.1834, 0.5648], ["H", "2i", 0.4699, 0.1946, 0.0781], ["H", "2i", 0.4832, 0.607, 0.727], ["Co", "1a", 0, 0, 0], ["C", "2i", 0.0771, 0.8368, 0.254], ["C", "2i", 0.123, 0.7494, 0.4697], ["C", "2i", 0.1978, 0.8045, 0.3573], ["C", "2i", 0.3869, 0.8314, 0.3451], ["C", "2i", 0.4024, 0.7505, 0.5545], ["C", "2i", 0.4912, 0.8014, 0.4439], ["C", "2i", 0.5012, 0.7263, 0.6652], ["O", "2i", 0.034, 0.6031, 0.7645], ["O", "2i", 0.1326, 0.9183, 0.1598], ["O", "2i", 0.0757, 0.2165, 0.7309], ["O", "2i", 0.1941, 0.6861, 0.9423], ["O", "2i", 0.2664, 0.059, 0.9228], ["O", "2i", 0.317, 0.3, 0.0629]], "relaxed_in": "r²SCAN+U+rVV10 (U = 2.3 eV on Co)", "before_relaxation": {"source": "a measured one from the Crystallography Open Database", "space_group": "P-1", "cell": {"a": 7.028, "b": 7.365, "c": 11.491, "alpha": 86.83, "beta": 78.75, "gamma": 65.36}, "sites": [["N", "2i", 0.1915, 0.7227, 0.5492], ["H", "2i", 0.0301, 0.2649, 0.5346], ["H", "2i", 0.058, 0.47, 0.753], ["H", "2i", 0.082, 0.636, 0.6935], ["H", "2i", 0.136, 0.653, 0.89], ["H", "2i", 0.223, 0.603, 0.9783], ["H", "2i", 0.241, 0.11, 0.856], ["H", "2i", 0.244, 0.331, 0.122], ["H", "2i", 0.303, 0.128, 0.97], ["H", "2i", 0.3855, 0.2872, 0.3804], ["H", "2i", 0.3905, 0.8164, 0.7022], ["H", "2i", 0.4043, 0.8953, 0.2651], ["H", "2i", 0.4183, 0.1704, 0.5768], ["H", "2i", 0.447, 0.259, 0.076], ["H", "2i", 0.4888, 0.5859, 0.6744], ["Co", "1a", 0, 0, 0], ["C", "2i", 0.0449, 0.8596, 0.2486], ["C", "2i", 0.0932, 0.7565, 0.4567], ["C", "2i", 0.165, 0.8218, 0.3481], ["C", "2i", 0.351, 0.8509, 0.3361], ["C", "2i", 0.3711, 0.7508, 0.5371], ["C", "2i", 0.4557, 0.8133, 0.4305], ["C", "2i", 0.4755, 0.7131, 0.6428], ["O", "2i", 0.0242, 0.5898, 0.7609], ["O", "2i", 0.1071, 0.9398, 0.1586], ["O", "2i", 0.1096, 0.1893, 0.7379], ["O", "2i", 0.1713, 0.6965, 0.9416], ["O", "2i", 0.2761, 0.0472, 0.9274], ["O", "2i", 0.3325, 0.3246, 0.0613]]}}, "values": {"formation_energy_eV_per_atom": -0.632, "energy_above_hull_meV_per_atom": 95, "band_gap_eV": 3.28, "gap_is_direct": true, "least_direct_gap_eV": 3.28, "density_g_per_cm3": 1.62, "volume_Å3_per_atom": 8.56, "magnetic_order": "ferromagnetic", "kind_of_order_is_decided_in_this_method": false, "net_moment_μB_per_formula_unit": 3.0, "covalent_groups_of_non_metals_per_formula_unit": {"C7H6NO2": 2, "H2O": 8}, "dimensions_of_bonding": 0, "is_polar": false, "nearest_neighbours_Å": {"H–O": 0.98, "H–C": 1.08, "C–O": 1.26, "N–C": 1.33, "C–C": 1.38, "Co–O": 2.08}, "neighbours": {"N": "2 C at 1.33 and 1.34 Å (119° apart)", "H1, H9, H10, H11, H12 and H14": "1 C at 1.08 to 1.09 Å", "H2, H5 and H13": "1 O at 0.98 Å, facing 1 O at 1.77 to 1.83 Å (O–H···O 160 to 173°)", "H3": "1 O at 1.01 Å, facing 1 N at 1.68 Å (O–H···N 176°)", "H4, H6, H7 and H8": "1 O at 0.98 to 1.00 Å, facing 1 O at 1.62 to 1.75 Å (O–H···O 159 to 177°)", "Co": "6 O (2 at 2.08 and 4 at 2.11 Å) [CoO₆ octahedron]", "C1": "2 O at 1.26 and 1.27 Å (125° apart) and 1 C at 1.49 Å", "C2": "1 H at 1.09 Å, 1 N at 1.33 Å and 1 C at 1.39 Å (N–C–C 123°)", "C3": "3 C (2 at 1.39 and 1 at 1.49 Å)", "C4 and C6": "1 H at 1.08 Å and 2 C at 1.38 to 1.40 Å (C–C–C 119 to 120°)", "C5": "1 N at 1.34 Å and 2 C at 1.40 and 1.49 Å", "C7": "3 H at 1.09 Å and 1 C at 1.49 Å", "O1 and O6": "2 H at 0.98 to 1.01 Å (106 to 108° apart)", "O2": "1 C at 1.26 Å and 1 Co at 2.08 Å (C–O–Co 129°)", "O3": "1 C at 1.27 Å", "O4 and O5": "2 H at 0.98 to 1.00 Å (105 to 109° apart) and 1 Co at 2.11 Å"}, "lowest_mixture_of_other_formulas": [{"formula": "H2O", "space_group": "R-3", "share_of_atoms": 0.474, "formation_energy_eV_per_atom": -1.085, "structure_is_from": "the Materials Project"}, {"formula": "C", "share_of_atoms": 0.237}, {"formula": "(NH4)2CO3·H2O", "space_group": "Pnma", "share_of_atoms": 0.149, "formation_energy_eV_per_atom": -0.868, "structure_is_from": "OQMD"}, {"formula": "NH3·H2O", "space_group": "Pbca", "share_of_atoms": 0.123, "formation_energy_eV_per_atom": -0.682}, {"formula": "Co", "share_of_atoms": 0.018}], "energy_above_that_mixture_meV_per_atom": 95}, "measured": ["The calculation began from the structure of COD 2016329 (Kukovec et al., Acta Crystallographica C, 2007, doi:10.1107/S0108270107056570)."], "notes_on_the_results": {"notes": ["DFT reaches this structure both by itself and after a learned potential has taken the relaxation's first steps. No distortion of lower symmetry was looked for, except any that an order of spins or orbitals brings, so the crystal may be unstable against one.", "The lowest orders that were compared lie within 1 meV per magnetic atom of each other, so in this method the crystal would order only below about 10 K, if at all, unless other pairs of spins couple more strongly.", "Its volume ends 8% smaller than in the measured structure from which it began. The calculation leaves out thermal and zero-point expansion.", "The strongest bonds, judged by their lengths, form separate CoC₁₄O₈N₂H₂₀ and H₂O groups, and the shortest contact between those is N–H at 1.68 Å. Between atoms other than H it is N–O at 2.69 Å.", "The lowest calculated mixture of competing phases rests on the fitted energy of Co, with which that metal's compounds are usually off by 0.1 eV for each of its atoms, and seldom by over 0.3. Alloys and other metal-rich compounds of Co are left out in r²SCAN+U+rVV10, and one of them might lower the mixture.", "The magnetic order is undecided, since the lowest states are too close to rank with confidence.", "Occupations of the d shells' natural orbitals, out of 1 for each spin, with U = 2.3 eV on Co: Co, majority 1.00 × 5 and minority 1.00, 0.99, 0.11, 0.10, 0.03.", "The electrons with a U may settle in several states, and this is the lowest that a search found in this cell.", "The band gap is direct, at a point near k = (0.06, 0.42, −0.42). Both edges of the gap belong to the minority spin. The valence bands are as high at the zone-boundary point k = (0, 0.5, 0.5), to within 0.01 eV. The conduction bands are as low at a point near k = (0.17, 0.5, 0), to within 0.01 eV. Here k is in the reciprocal axes of the conventional cell."]}, "run_times": {"relaxation_and_ground_state": ["The learned potential PET-OMat, first guess at the structure, which DFT may not use (57 atoms): 25 s on 4 vCPUs (AMD EPYC).", "r²SCAN+U+rVV10 single point, 29 runs: from 12 s (57 atoms, 24 k-points, spin-polarised, light settings) to 86 s (114 atoms, 30 k-points, spin-polarised, light settings) on 16 vCPUs, summing to 18 min.", "r²SCAN+U+rVV10 search for the lowest filling of the orbitals, 3 runs (57 atoms, spin-polarised, light settings): from 28 s (8 k-points) to 4.8 min (6 k-points) on 16 vCPUs (Intel Xeon), summing to 8.8 min.", "r²SCAN+U+rVV10 relaxation, 10 runs (spin-polarised): from 31 s (57 atoms, 18 k-points, 12 steps) to 8.2 min (114 atoms, 48 k-points, 15 steps) on 16 vCPUs, summing to 29 min.", "r²SCAN+U+rVV10 single point with band energies, 2 runs (57 atoms, 90 k-points, spin-polarised): 94 s (bands at 89 k-points) and 1.9 min (bands at 53 k-points) on 16 vCPUs (Intel Xeon).", "Together these used 16 vCPU-hours."]}}